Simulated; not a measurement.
{"formula": "Cu2AsSeS2", "space_group": "Cmc2_1", "property": "electric field gradients and quadrupole couplings", "method": {"name": "r²SCAN", "program": "dft", "known_error": "In our tests on 74 crystals, 83 quadrupole couplings of various elements lay typically 10% from the measured ones, and within 25% four times in five, though small ones can be far off."}, "notes": ["The gradients are for atoms at rest. Vzz is the tensor's principal value of largest size. A coupling is the size of eQVzz/h, for the isotope's tabulated quadrupole moment Q (Stone, IAEA, INDC(NDS)-0833, 2021)."], "caution": "Some of these results are doubtful; see the notes after them.", "values": {"sites": {"Cu": {"Vzz_1e21_V_per_m2": 3.22, "asymmetry": 0.53, "Vzz_axis": "at 86° to its shortest bond (to S)", "isotope": "63Cu", "quadrupole_coupling_size_MHz": 17.1, "highest_NQR_line_MHz": 8.95}, "As": {"Vzz_1e21_V_per_m2": -13.3, "asymmetry": 0.29, "isotope": "75As", "quadrupole_coupling_size_MHz": 100.0, "highest_NQR_line_MHz": 50.7}, "Se": {"Vzz_1e21_V_per_m2": 30.9, "asymmetry": 0.21}, "S": {"Vzz_1e21_V_per_m2": 12.4, "asymmetry": 0.2, "isotope": "33S", "quadrupole_coupling_size_MHz": 20.8, "highest_NQR_line_MHz": 10.5}}}, "structure": {"cell": {"a": 10.994, "b": 7.298, "c": 6.098}, "sites": [["Cu", "8b", 0.1834, 0.1469, 0], ["As", "4a", 0, 0.2992, 0.4642], ["Se", "4a", 0, 0.2742, 0.8533], ["S", "8b", 0.1766, 0.1463, 0.3696]], "relaxed_in": "r²SCAN", "starting_structure": "a calculated one from the Alexandria database"}, "ground_state": {"method": "r²SCAN", "program": "dft", "energy_above_hull_meV_per_atom": 78, "magnetic_order": "none"}, "notes_on_the_results": {"notes": ["By Löwdin's projections, Cu's d orbitals hold 9.70 electrons, and dxy + dx²−y² − (dxz + dyz)/2 − dz² is −0.01, with z along the axis of Vzz. These counts move charge from anions to cations, so they compare only between sites with like neighbours, and to about 0.03 electron. A positive imbalance makes Vzz more positive, but uneven p orbitals, which aren't counted, often outweigh it.", "At As, Se and S, a coarser mesh of k-points may change the gradient by up to a quarter, or by 0.04 × 10²¹ V/m² where it is small."]}, "run_times": {"this_property": ["r²SCAN single point with electric field gradients, 2 runs (12 atoms): 15 s (360 k-points) and 28 s (768 k-points) on 16 vCPUs (AMD EPYC).", "r²SCAN single point (12 atoms, 360 k-points): 23 s on 16 vCPUs (AMD EPYC).", "Together these used 18 vCPU-minutes."]}}